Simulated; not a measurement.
{"formula": "CsAgAcBr5", "space_group": "C2/c", "property": "orbital make-up of the electronic states", "method": {"name": "r²SCAN+rVV10, with Löwdin's projections of the states", "program": "our DFT code", "known_error": "In our tests on 61 crystals, our DFT code and VASP agreed within 0.05 eV on a centre and 1 point on a share nine times in ten, but another choice of orbitals often changes a share by 10 to 60% of itself, and typically moves a centre by 0.1 eV, or by 0.3 for an early metal's d and 0.7 for a metal's p."}, "notes": ["Our DFT code projects the states on free atoms' orbitals, made orthogonal by Löwdin's method, and our own script averages over energy, so counts and shares are approximate.", "A shell's centre is the mean energy of the middle 80% of its filled states, over all its element's atoms, and its marks are the means around their 10% and 90% points. Its count includes its share of the bonds, so a formally empty shell has one too.", "Energies are from the valence-band top, and states are counted down to −12 eV, or −17 for Cs 5p, Ac 6d and Br 4p. A shell may have gaps between its marks, so its centre is a mean and needn't be a level. Weight in a distant band can pull a mark far out, and the centre too.", "The shares of the highest filled and the lowest empty state are means over any states that are degenerate with them. Those within 0.3 eV can differ, since a flatter band nearby can outweigh that state.", "The empty d shell of Cs isn't projected on, so the other atoms' shares take in part of that weight.", "The d shell of Ac is wide enough to take in part of the neighbours' states, so its weight in the filled states can be too high.", "The f shell of Ac is empty in the free atom, so its count is mixed in from other states, and its weight in the filled states depends much on the projection.", "These states are calculated without spin–orbit coupling, which would split Br 4p and Cs 5p.", "The remaining notes are on the crystal's structure and ground state.", "r²SCAN+rVV10 puts Cu's and Ag's filled d levels too high, so such a compound's gap is typically 1 to 2 eV too narrow, and can close."], "caution": "Some of these results are doubtful; see the notes after them.", "structure": {"cell": {"a": 9.436, "b": 13.119, "c": 10.841, "beta": 108.14}, "sites": [["Cs", "4e", 0, 0.3693, 0.25], ["Ag", "4e", 0, 0.6766, 0.25], ["Ac", "4a", 0, 0, 0], ["Br", "4e", 0, 0.1002, 0.25], ["Br", "8f", 0.1246, 0.2041, 0.6104], ["Br", "8f", 0.1834, 0.4241, 0.9583]], "relaxed_in": "r²SCAN+rVV10", "starting_structure": "a calculated one from the Alexandria database"}, "values": {"filled_shells": {"Cs 5p": {"electrons_per_atom": 6.0, "centre_eV": -6.94, "lower_mark_eV": -7.0, "upper_mark_eV": -6.9}, "Ag 4d": {"electrons_per_atom": 9.9, "centre_eV": -1.72, "lower_mark_eV": -2.9, "upper_mark_eV": -0.3}, "Ac 6d": {"electrons_per_atom": 1.6, "centre_eV": null, "lower_mark_eV": null, "upper_mark_eV": -1.0}, "Ac 5f": {"electrons_per_atom": 0.4, "centre_eV": -1.52, "lower_mark_eV": -2.6, "upper_mark_eV": -0.5}, "Br 4p": {"electrons_per_atom": 5.5, "centre_eV": -1.72, "lower_mark_eV": -2.9, "upper_mark_eV": -0.5}}, "shares_within_0.3_eV_of_the_valence_band_top_percent": {"Br 4p": 57, "Ag 4d": 38, "Ac 6d": 1, "Ac 5f": 1, "the rest": 2}, "shares_within_0.3_eV_of_the_conduction_band_bottom_percent": {"Ac 6d": 16, "Br 4p": 5, "the rest": 79}, "shares_of_the_highest_filled_state_percent": {"Br 4p": 61, "Ag 4d": 35, "Ac 5f": 3, "the rest": 2}, "shares_of_the_lowest_empty_state_percent": {"Ac 6d": 12, "Br 4p": 3, "the rest": 85}}, "ground_state": {"method": "r²SCAN+rVV10", "program": "our DFT code", "energy_above_hull_meV_per_atom": 112, "magnetic_order": "none"}, "notes_on_the_results": {"notes": ["Part of Ac 6d lies far down, among the s bands, which pull its lower mark down to −13.9 eV, and can pull its centre too, which comes out at −3.94 eV, so neither is given as a value.", "The highest energy at which Cs 5p holds most of the states is −6.87 eV, and the next band begins 3.50 eV above that.", "The rest of the states lies in shells that aren't named, such as most elements' outer s, or in no orbital, as between the atoms. At the conduction-band bottom it is so large that the named shells are a poor description. Most metals' empty p shells aren't projected on, so their neighbours' counts and shares take in part of that weight."]}, "run_times": {"this_property": ["Our DFT code, r²SCAN+rVV10 single point with density of states (16 atoms, 48 k-points, 384-point k-mesh for the density of states): 66 s on 16 vCPUs (Intel Xeon)."]}}